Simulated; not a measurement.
{"material": "amorphous Ge₂₇S₇₃", "nominal_atomic_percent": {"Ge": 27.0, "S": 73.0}, "how_its_cells_were_made": "A learned potential (a NEP) cooled 6 melts of about 100 atoms (starting temperature 1200 K) at 0.7 K/ps, under 0.3 GPa, and another, PET-MAD, annealed them. VASP, in r²SCAN+rVV10 without spin, then relaxed each glass's atoms and volume at 0 K. The melts were cooled under a load, which was chosen to bring six trial glasses near their measured densities. So fast a quench leaves more disorder than a real glass has, and the composition may really crystallise or unmix.", "cells": 6, "density": {"method": "The volume that VASP's r²SCAN+rVV10 gave after the learned potential's quench.", "known_error": "It was about 4% under the measured density in 32 chalcogenide glasses and films.", "g_per_cm3": 2.47}, "thermal_conductivity": {"method": "Calculated by the harmonic theory of Allen and Feldman, in r²SCAN+rVV10 without spin, by our plane-wave PAW DFT code. That relaxed each cell's atoms again at its volume, to 0.003 eV/Å, and found its force constants by perturbation theory, at 300 eV and Γ. They were interpolated to 4×4×4 wavevectors, with the long-ranged forces of the Born charges. A mode's diffusivity sums its couplings to the others by the heat flux, and we gave that sum's delta function a Gaussian's standard deviation of 0.63 to 0.65 meV, which is four spacings of the lower half of the modes. The modes have Bose–Einstein statistics, and the structure is frozen at every temperature. Anharmonicity, the long free paths of sound waves, any electrons' heat and a film's interfaces are left out.", "known_error": "It usually reads low, and it failed its check on changes. For about 35 chalcogenide glasses and films at room temperature, it gave a median of about 0.75 of the measured value, and 0.6 to 1.15 for eight in ten. Most bulk selenides read about 0.7, as did Ge₂Sb₂Te₅, the best-measured film, while one laboratory's films and two Te-rich glasses mostly read high. It followed the changes among bulk Ge–Ga–Se glasses, but among like tellurides it did worse than assuming none. Other temperatures are unchecked, and many such glasses soften or crystallise below 600 K.", "numerical_tests": "In tests on about ten chalcogenide cells, another k-point moved the value at 300 K by up to 4%, and the recommended 500 eV by about 1% at most. Leaving out the Born charges' forces lowered it by 2 to 6%. VASP's force constants, with our own sum, gave 7% more in one cell. Twice the atoms moved GeSe₂'s by −1 ± 3%.", "cautions": ["Some of these results are doubtful; see the notes after them."], "at_300_k_w_per_m_k": 0.178, "its_standard_error_over_the_cells": 0.004, "by_cell_at_300_k_w_per_m_k": {"1": 0.184, "2": 0.184, "3": 0.191, "4": 0.178, "5": 0.165, "6": 0.165}, "thermal_diffusivity_at_300_k_mm2_per_s": 0.141, "by_temperature_w_per_m_k": {"100 K": 0.14, "150 K": 0.158, "200 K": 0.168, "250 K": 0.174, "300 K": 0.178, "400 K": 0.182, "500 K": 0.184, "600 K": 0.185}, "notes_on_the_results": {"cautions": ["In cell 5, some interpolated modes away from Γ are imaginary, and are left out."]}}, "minimum_thermal_conductivity": {"method": "Cahill and Pohl's formula, for comparison, with the speeds of sound from Voigt's averages of VASP's r²SCAN+rVV10 elastic constants. For those a learned potential proposed how the ions follow a strain.", "known_error": "It reads high. For about 35 chalcogenides, the value at 300 K was a median 1.3 times the measured one, and 1.1 to 2.1 for eight in ten. Such cells' Young's moduli average about 14% under the measured ones, so the speeds are probably a little low.", "longitudinal_and_transverse_speeds_km_per_s": [2.36, 1.33], "at_300_k_w_per_m_k": 0.29, "at_high_temperature_w_per_m_k": 0.3}, "thermodynamics": {"method": "Our harmonic sums over the same r²SCAN+rVV10 modes of our DFT code, at constant volume.", "known_error": "They weren't checked against measurements. They leave out anharmonicity, expansion, the glass transition and the configurational entropy.", "heat_capacity_j_per_g_k": {"100 K": 0.289, "150 K": 0.382, "200 K": 0.443, "250 K": 0.482, "300 K": 0.508, "400 K": 0.536, "500 K": 0.551, "600 K": 0.56}, "vibrational_entropy_at_300_k_j_per_k_and_mole_of_atoms": 30.8, "zero_point_energy_mev_per_atom": 43.5}, "vibrations": {"method": "Our sums over the same harmonic r²SCAN+rVV10 modes and Allen–Feldman diffusivities of our DFT code, with the cells pooled. A participation ratio is 1 where all atoms share a mode's energy equally.", "known_error": "They weren't checked against measurements. In four cells of various glasses, VASP's wavenumbers agreed within about 5 cm⁻¹ (root mean square). So small a cell describes the lowest band poorly, and overstates a localised mode's participation ratio.", "columns": ["per cent of the modes", "their mean diffusivity in mm²/s", "per cent of the conductivity at 300 K", "their mean participation ratio at Γ", "per cent of the infrared intensity at Γ, by the Born charges of every cell"], "by_wavenumber_per_cm": {"0 to 50": [9.0, 0.402, 29.3, 0.47, 0.1], "50 to 100": [14.8, 0.241, 28.4, 0.47, 0.5], "100 to 150": [15.9, 0.153, 19.1, 0.4, 3.4], "150 to 200": [12.2, 0.093, 8.7, 0.32, 5.5], "200 to 250": [5.1, 0.031, 1.2, 0.15, 1.1], "250 to 300": [0.7, 0.0, 0.0, 0.04, 0.3], "300 to 350": [9.1, 0.029, 1.7, 0.13, 16.6], "350 to 400": [16.2, 0.079, 7.9, 0.24, 56.0], "400 to 450": [11.8, 0.054, 3.7, 0.18, 15.6], "450 to 500": [4.1, 0.002, 0.0, 0.03, 0.7], "500 to 550": [1.1, 0.001, 0.0, 0.02, 0.1], "550 to 600": [0.1, 0.001, 0.0, 0.02, 0.0]}}, "dielectric_response": {"method": "Perturbation theory in r²SCAN+rVV10 by our DFT code, on one shifted k-point, with the ions' part from the harmonic modes at Γ. One soft mode can dominate that part in a cell, so these are medians over every cell.", "known_error": "These weren't checked against measurements, and defect levels in a quenched cell's gap can inflate them. In 99 chalcogenide cells the electronic constant was a median 6% above that of a method in VASP, and the static one 9%.", "electronic_dielectric_constant": 4.2, "static_dielectric_constant": 5.41, "mean_born_charges_e": {"Ge": 2.42, "S": -0.9}}, "run_times": ["r²SCAN+rVV10 relaxation, perturbation theory with a field and Allen–Feldman sums in our DFT code, 6 runs (100 atoms): 553 to 625 s each on 16 vCPUs (AMD EPYC)."]}